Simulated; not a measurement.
{"formula": "C11H8N3NiS4", "space_group": "P-1", "property": "orbital make-up of the electronic states", "method": {"name": "r²SCAN+rVV10, with Löwdin's projections of the states", "program": "our DFT code", "known_error": "In our tests on 61 crystals, our DFT code and VASP agreed within 0.05 eV on a centre and 1 point on a share nine times in ten, but another choice of orbitals often changes a share by 10 to 60% of itself, and typically moves a centre by 0.1 eV, or by 0.3 for an early metal's d and 0.7 for a metal's p."}, "notes": ["Our DFT code projects the states on free atoms' orbitals, made orthogonal by Löwdin's method, and our own script averages over energy, so counts and shares are approximate.", "A shell's centre is the mean energy of the middle 80% of its filled states, over all its element's atoms, and its marks are the means around their 10% and 90% points. Its count includes its share of the bonds, so a formally empty shell has one too.", "Energies are from the valence-band top, and states are counted down to −12 eV. A shell may have gaps between its marks, so its centre is a mean and needn't be a level. Weight in a distant band can pull a mark far out, and the centre too.", "The shares of the highest filled and the lowest empty state are means over any states that are degenerate with them. Those within 0.3 eV can differ, since a flatter band nearby can outweigh that state.", "The rest of the states lies in shells that aren't named, such as most elements' outer s, or in no orbital, as between the atoms. Most metals' empty p shells aren't projected on, so their neighbours' counts and shares take in part of that weight.", "The remaining notes are on the crystal's structure and ground state.", "Without a U, the gap in r²SCAN+rVV10 of a compound with moments on an open d shell can be several times too narrow.", "r²SCAN+rVV10 can choose the wrong magnetic order, or give one to a crystal that really has none."], "caution": "Some of these results are doubtful; see the notes after them.", "structure": {"cell": {"a": 8.36, "b": 9.006, "c": 9.734, "alpha": 82.96, "beta": 77.79, "gamma": 82.31}, "sites": [["Ni", "1a", 0, 0, 0], ["Ni", "1g", 0, 0.5, 0.5], ["C", "2i", 0.0312, 0.092, 0.6842], ["C", "2i", 0.1372, 0.9627, 0.6887], ["C", "2i", 0.227, 0.9007, 0.5657], ["C", "2i", 0.248, 0.3225, 0.9635], ["C", "2i", 0.2653, 0.2681, 0.3622], ["C", "2i", 0.2846, 0.4703, 0.9423], ["C", "2i", 0.3294, 0.3034, 0.4709], ["C", "2i", 0.3475, 0.1593, 0.272], ["C", "2i", 0.3559, 0.2143, 0.8925], ["C", "2i", 0.4272, 0.5079, 0.8487], ["C", "2i", 0.4691, 0.6034, 0.2207], ["N", "2i", 0.3008, 0.8462, 0.4658], ["N", "2i", 0.4143, 0.0705, 0.1962], ["N", "2i", 0.4925, 0.2543, 0.8041], ["H", "2i", 0.0128, 0.1554, 0.5854], ["H", "2i", 0.1381, 0.2892, 0.0352], ["H", "2i", 0.2024, 0.5565, 0.9984], ["H", "2i", 0.3394, 0.0961, 0.9039], ["H", "2i", 0.3562, 0.5852, 0.2959], ["H", "2i", 0.4477, 0.2503, 0.4915], ["H", "2i", 0.4566, 0.6229, 0.8294], ["H", "2i", 0.4298, 0.8279, 0.248], ["S", "2i", 0.0761, 0.3584, 0.3331], ["S", "2i", 0.0782, 0.8425, 0.1636], ["S", "2i", 0.1607, 0.8669, 0.8509], ["S", "2i", 0.2237, 0.4344, 0.5769]], "relaxed_in": "r²SCAN+rVV10", "starting_structure": "a measured one from the Crystallography Open Database"}, "values": {"filled_shells": {"Ni 3d": {"electrons_per_atom": 8.6, "centre_eV": -2.26, "lower_mark_eV": -4.4, "upper_mark_eV": -1.1}, "C 2p": {"electrons_per_atom": 2.5, "centre_eV": -5.97, "lower_mark_eV": -9.6, "upper_mark_eV": -2.7}, "N 2p": {"electrons_per_atom": 3.3, "centre_eV": -5.12, "lower_mark_eV": -8.8, "upper_mark_eV": -3.2}, "H 1s": {"electrons_per_atom": 0.6, "centre_eV": -7.4, "lower_mark_eV": -10.3, "upper_mark_eV": -5.0}, "S 3p": {"electrons_per_atom": 4.2, "centre_eV": -3.39, "lower_mark_eV": -6.8, "upper_mark_eV": -1.2}}, "shares_within_0.3_eV_of_the_valence_band_top_percent": {"S 3p": 60, "C 2p": 19, "Ni 3d": 14, "N 2p": 6, "the rest": 1}, "shares_within_0.3_eV_of_the_conduction_band_bottom_percent": {"S 3p": 54, "Ni 3d": 27, "C 2p": 13, "N 2p": 4, "the rest": 1}, "shares_of_the_highest_filled_state_percent": {"S 3p": 60, "C 2p": 19, "Ni 3d": 13, "N 2p": 6, "the rest": 1}, "shares_of_the_lowest_empty_state_percent": {"S 3p": 53, "Ni 3d": 30, "C 2p": 12, "N 2p": 4, "the rest": 1}, "other_spins_edge_below_the_valence_band_top_eV": 0.73, "other_spins_edge_above_the_conduction_band_bottom_eV": 0.95, "top_and_bottom_have_opposite_spins": true}, "ground_state": {"method": "r²SCAN+rVV10", "program": "our DFT code", "energy_above_hull_meV_per_atom": 280, "magnetic_order": "ferromagnetic", "kind_of_order_is_decided_in_this_method": false}, "notes_on_the_results": {"notes": ["What a shell has below the lowest energy that is counted, as in the 2s bands of N, O and F, is left out, so its count can be short. That limit may run through a band here, so the marks and centres of H 1s may depend on it.", "The remaining notes are on the crystal's structure and ground state.", "Its volume ends 7% smaller than in the measured structure from which it began. The calculation leaves out thermal and zero-point expansion.", "The magnetic order is undecided, since the lowest states are too close to rank with confidence.", "The gap depends on the order: in r²SCAN+rVV10 and on the same k-points, another state, with opposed spins and no net moment, has a gap that is 0.08 eV wider."]}, "run_times": {"this_property": ["Our DFT code, r²SCAN+rVV10 single point with density of states (54 atoms, 48 k-points, 294-point k-mesh for the density of states, spin-polarised): 10 min on 16 vCPUs (AMD EPYC)."]}}